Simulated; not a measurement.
{"formula": "La2Ag2O2TeSe", "space_group": "P4mm", "property": "Seebeck coefficient against doping and temperature", "of": {"carriers": "holes"}, "method": {"name": "Boltzmann equation at a constant relaxation time, on HSE06's bands with spin–orbit coupling, as our own script fitted them to its levels and r²SCAN's", "program": "The DFT code and BoltzTraP2 26.3.1", "known_error": "In our only tests with gaps over 1 eV in r²SCAN, on three oxides and TiCoSb, whose gaps reach 2.2 eV, it fell short of all 14 measured coefficients, typically by a third. Our checks add no k-points between the lines that a note describes, so a value can occasionally be off by several times what they show, above all where many bands cross near an edge, as in a supercell."}, "notes": ["Each mass is that of one parabolic band with as many holes and the same conductivity or Seebeck coefficient.", "The values without an axis are for grains of all orientations side by side.", "While one sign of carrier conducts, the coefficient depends on how the relaxation time changes with energy, and not on its length. The second set of values has scattering in proportion to the density of states, which in doped crystals missed measurements by more, nearly always falling short, and sometimes had the wrong sign.", "Doping only moves the Fermi level in the static crystal's bands, which is crude at 10²¹ per cm³. Phonon drag and polarons are left out, and whether the crystal can be so doped or so heated isn't calculated.", "The remaining notes are on the crystal's structure and ground state.", "r²SCAN puts Cu's and Ag's filled d levels too high, so such a compound's gap is typically 0.6 to 1.1 eV too narrow, and can close.", "With spin–orbit coupling a gap in r²SCAN is usually too narrow, so it needn't be nearer the real one than the gap without."], "values": {"net_doping_per_cm3": [1e+18, 1e+19, 1e+20, 1e+21], "seebeck_coefficient_microvolt_per_K": {"300 K": [424, 235, 97, 49], "600 K": [549, 354, 185, 94], "900 K": [636, 440, 257, 127]}, "seebeck_coefficient_with_scattering_by_density_of_states_microvolt_per_K": {"300 K": [356, 167, 33, 1], "600 K": [456, 261, 92, 23], "900 K": [527, 330, 149, 53]}, "seebeck_coefficient_by_axis_microvolt_per_K": {"a": {"300 K": [426, 236, 100, 50], "600 K": [552, 357, 188, 97], "900 K": [640, 443, 260, 129]}, "c": {"300 K": [408, 216, 67, 12], "600 K": [509, 314, 142, 31], "900 K": [578, 381, 196, 54]}}, "conductivity_over_relaxation_time_1e18_per_ohm_m_s": {"300 K": [0.054, 0.52, 4.2, 27], "600 K": [0.042, 0.41, 3.7, 26], "900 K": [0.035, 0.34, 3.2, 26]}, "conductivity_over_relaxation_time_by_axis_1e18_per_ohm_m_s": {"a": {"300 K": [0.073, 0.71, 5.8, 39], "600 K": [0.058, 0.57, 5.2, 38], "900 K": [0.049, 0.49, 4.6, 37]}, "c": {"300 K": [0.015, 0.14, 0.89, 3.3], "600 K": [0.0093, 0.09, 0.69, 2.8], "900 K": [0.0062, 0.06, 0.51, 2.4]}}, "undoped_seebeck_coefficient_microvolt_per_K": {"900 K": -351}, "undoped_seebeck_coefficient_with_scattering_by_density_of_states_microvolt_per_K": {"900 K": -856}, "undoped_seebeck_coefficient_by_axis_microvolt_per_K": {"a": {"900 K": -171}, "c": {"900 K": -960}}, "undoped_conductivity_over_relaxation_time_1e18_per_ohm_m_s": {"900 K": 3.9e-05}, "undoped_conductivity_over_relaxation_time_by_axis_1e18_per_ohm_m_s": {"a": {"900 K": 4.5e-05}, "c": {"900 K": 2.7e-05}}, "undoped_carriers_of_each_sign_per_cm3": {"900 K": 370000000000000.0}, "fermi_level_below_the_valence_band_top_eV": {"300 K": [-0.06, 0.0, 0.11, 0.33], "600 K": [-0.19, -0.07, 0.07, 0.31], "900 K": [-0.36, -0.18, 0.02, 0.28]}, "conductivity_mass_in_electron_masses": {"300 K": [0.53, 0.54, 0.68, 1.0], "600 K": [0.67, 0.68, 0.77, 1.1], "900 K": [0.81, 0.82, 0.87, 1.1]}, "seebeck_mass_in_electron_masses": {"300 K": [0.58, 0.6, 0.75, 1.6], "600 K": [0.77, 0.78, 0.9, 1.7], "900 K": [1.0, 1.0, 1.1, 1.6]}, "highest_power_factor_over_relaxation_time_1e10_W_per_m_K2_s": {"300 K": 6.4, "600 K": 24, "900 K": 41}, "doping_at_that_power_factor_per_cm3": {"300 K": 1e+21, "600 K": 1e+21, "900 K": 1e+21}, "seebeck_coefficient_at_that_power_factor_microvolt_per_K": {"300 K": 49, "600 K": 94, "900 K": 127}, "with_a_coefficient_of_at_least_100_microvolt_per_K": {"highest_power_factor_over_relaxation_time_1e10_W_per_m_K2_s": {"300 K": 3.9, "600 K": 22}, "doping_at_that_power_factor_per_cm3": {"300 K": 9e+19, "600 K": 8e+20}, "seebeck_coefficient_at_that_power_factor_microvolt_per_K": {"300 K": 100, "600 K": 100}}, "gap_of_these_bands_eV": 1.84}, "structure": {"cell": {"a": 4.183, "c": 9.701}, "sites": [["Ag", "2c", 0.5, 0, 0], ["La", "1a", 0, 0, 0.3555], ["La", "1b", 0.5, 0.5, 0.5995], ["O", "2c", 0.5, 0, 0.4788], ["Te", "1a", 0, 0, 0.7943], ["Se", "1b", 0.5, 0.5, 0.1888]], "relaxed_in": "r²SCAN", "starting_structure": "a calculated one from the Open Quantum Materials Database"}, "ground_state": {"method": "r²SCAN", "program": "dft", "energy_above_hull_meV_per_atom": 3, "magnetic_order": "none"}, "notes_on_the_results": {"notes": ["The bands are r²SCAN's, corrected by a fit to HSE06's own levels at 40 k-points. Near the edges the fit misses a point that is left out of it by about 4 meV, on average.", "The bands have a gap of 1.84 eV, against a gap of 1.45 eV in r²SCAN with spin–orbit coupling. HSE06 places f bands only roughly, so these results would be unreliable if the narrow f bands of La lay near a band edge, which this calculation doesn't tell.", "Within 0.3 eV of their top, the valence bands have maxima at Γ (one valley).", "The sums count the calculated bands' states within 1.2 eV of the band edges, with BoltzTraP2's limit on the Fermi function's argument (fd._FD_XMAX) set to 60. For the second set, our script finds the mean squared velocity at each energy in bins of 0.005 meV, on up to eight randomly shifted k-meshes.", "BoltzTraP2 interpolated the bands from 537 k-points that symmetry leaves distinct, and misses further points near the edges by about 1 meV. The crystal's lattice planes lie up to 9.7 Å apart, so each k-point near a band edge was put on a line of 16 across the zone, at right angles to those planes. As a check, the sums were repeated with lines of half as many, and with a Fourier series that is smoother from one line to the next, each time with other random shifts. That changes the given tables of Seebeck coefficients and conductivities by 1% or less, with a coefficient's size taken as at least 86 μV/K and at most 500.", "The undoped values hang on the gap, and the coefficient above all on the assumption that electrons and holes have the same relaxation time. At 900 K they hold only for a perfect crystal, since a real one's defects can outnumber so few carriers. At 300 and 600 K so few carriers cross the gap that they aren't given.", "The highest power factor is sought among the dopings of 10¹⁷ to 10²¹ per cm³ that give the coefficient the carriers' own sign, and leave the Fermi level within 0.5 eV of the gap. At 300, 600 and 900 K it is still rising at one of those limits. At 300 and 600 K its coefficient is under 100 μV/K in size, so the carriers' own conduction of heat would leave a poor thermoelectric."]}, "run_times": {"this_property": ["r²SCAN+SOC single point with band energies, 3 runs (8 atoms, 64 k-points): from 15 s (bands at 71 k-points) to 20 s (bands at 46 k-points) on 16 vCPUs, summing to 52 s.", "r²SCAN+SOC single point with band energies, 3 runs (8 atoms, 64 k-points): from 39 s (bands at 9 k-points) to 55 s (bands at 10 k-points) on 4 vCPUs (Intel Xeon), summing to 2.2 min.", "Gaussian-process model of a hybrid's correction to the bands, 3 runs: 1 s each on 4 vCPUs (AMD EPYC), summing to 3 s.", "HSE06+SOC single point with band energies, 2 runs (8 atoms, 32 k-points, light settings): 61 s (bands at 12 k-points) and 99 s (bands at 18 k-points) on 16 vCPUs (AMD EPYC).", "r²SCAN+SOC single point with band energies, 3 runs (8 atoms, 64 k-points): from 74 s (bands at 130 k-points) to 96 s (bands at 131 k-points) on 16 vCPUs (Intel Xeon), summing to 4.3 min.", "BoltzTraP2, band interpolation and Boltzmann transport, 3 runs (8 atoms, 8 bands): from 17 s (291 irreducible k-points) to 21 s (537 irreducible k-points) on 4 vCPUs (AMD EPYC), summing to 59 s.", "BoltzTraP2, band interpolation and search for valleys (8 atoms, 8 bands, 151 irreducible k-points): 3 s on 4 vCPUs (AMD EPYC).", "Together these used 2.3 vCPU-hours."]}}